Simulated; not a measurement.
{"formula": "CrPt6Sn", "space_group": "P4/mmm", "property": "optical response and colour of a metal", "method": {"name": "r²SCAN", "program": "dft", "known_error": "In our tests on 21 metals, its reflectance near 633 nm missed the measured one by 4 percentage points in the median, but by 19 to 28 in copper, TiN and AuAl₂, and in an earlier test by 38 in VN."}, "notes": ["The spectrum is that of independent particles, without local fields or spin–orbit coupling. The free electrons' damping isn't calculated, but taken as 0.1 eV. The transitions between bands are smeared by 0.1 eV, and their lifetimes, which would smooth peaks and dips, are left out.", "A reflectance is a flat surface's at normal incidence, and the colour is that of its mirror reflection in daylight. They and ε are means over polarisations. The film is free-standing and has that mean ε, and the sunlight is AM1.5G. The sphere is far smaller than the wavelength, and a value for a range is a mean over photon energy.", "These are the figures of the magnetic order that is given, and can change much with that order. The plasma energy and colour can be far off if the moments are false.", "The lowest plasmon is taken as the first energy at which ε₁ rises through zero with an ε₂ under 2, or under 5 if that zero is sharp. The strongest peak of energy loss can lie far higher. Over 8 eV ε₁ often grazes zero, so the plasmon can be many eV wide, and another zero could have counted. Its energy hasn't been tested against measurement.", "The remaining notes are on the crystal's structure and ground state.", "r²SCAN puts the magnetic metals Cr, Fe and Co too low in energy beside many of their compounds, so one that has been made can seem unstable, most of all where that element is among its competing phases.", "r²SCAN can give a metal moments that are too large, or that the real one lacks, and can choose the wrong order."], "values": {"unscreened_plasma_energy_of_free_electrons_eV": 4.12, "least_unscreened_plasma_energy_over_polarisations_eV": 3.99, "polarisation_of_plasmon_and_onset": "none, as they are those of the mean ε", "lowest_plasmon_eV": 23.71, "interband_onset_eV": null, "reflectance_percent": {"450 nm": 63, "550 nm": 58, "633 nm": 61, "650 nm": 62}, "permittivity_at_633_nm": {"ε1": -2.0, "ε2": 30}, "interband_ε2": {"0.5 eV": 68, "0.75 eV": 38, "1 eV": 30, "1.25 eV": 29, "1.5 eV": 33, "2 eV": 28, "3 eV": 16, "5 eV": 7.0}, "plasmonic_quality_−ε1/ε2_at_633_nm": 0.07, "colour_CIELAB": {"L*": 81, "a*": 3, "b*": -3, "C*": 4}, "sunlight_absorbed_by_an_opaque_piece_percent": 38, "daylight_through_a_10_nm_film_percent": 16, "width_of_hyperbolic_range_eV": 0.0, "absorption_of_a_small_sphere_in_water_um2_per_um3": {"400 to 700 nm": 11, "700 to 1350 nm": 4.1}, "mean_interband_ε2_from_800_to_2500_nm": 36}, "structure": {"cell": {"a": 3.962, "c": 7.94}, "sites": [["Cr", "1a", 0, 0, 0], ["Pt", "1c", 0.5, 0.5, 0], ["Pt", "1d", 0.5, 0.5, 0.5], ["Pt", "4i", 0, 0.5, 0.2412], ["Sn", "1b", 0, 0, 0.5]], "relaxed_in": "r²SCAN", "starting_structure": "a calculated one from the Alexandria database"}, "ground_state": {"method": "r²SCAN", "program": "dft", "energy_above_hull_meV_per_atom": 22, "magnetic_order": "ferromagnetic"}, "notes_on_the_results": {"notes": ["The free electrons' plasma energy is 4.12 eV (4.2 across c and 4.0 along c). The mean ε₁ first rises through zero at 1.09 eV, but with an ε₂ of 30 that is too damped to count as a plasmon. The lowest zero that is sharp, or has little loss, is the plasmon at 23.71 eV.", "Up to 8 eV, the mean ε₂ of the transitions between bands has local peaks of 36 at 1.7 eV and 7.1 at 6.8 eV. It is already over 1 at 0.3 eV, the lowest energy that is looked at, so no onset is given. A clear window, in which it stays under 1 just above the plasmon, is looked for only where the plasmon lies under 5 eV.", "The absorption of a small sphere of it in water has no strong, clear peak between 0.5 and 5 eV, but rises to 74 μm² per μm³ by 5 eV. The sphere's plasmon needs ε₁ near −3.5 and a small ε₂.", "From 2.27 eV to 2.47 eV, ε₁ is negative for one polarisation and positive for another, and that is the widest of several such stretches. But to count as hyperbolic it has to be larger in size than ε₂ in both, and no such range is 0.05 eV wide. Within that stretch it comes nearest at 2.40 eV, where ε is 0.41 + 25i across c and −3.4 + 27i along c."]}, "run_times": {"this_property": ["r²SCAN single point with independent-particle optics (8 atoms, 810 k-points, 405-point k-mesh for the optics, 146 bands, k·p interpolation between the k-points, spin-polarised): 2.6 min on 4 vCPUs (AMD EPYC)."]}}